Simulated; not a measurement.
{"molecule": "Si2Cl6", "what": "The cross section and rate for the ionisation of hexachlorodisilane (HCDS) by electrons, with its polarisability, in the gas", "formula": "Cl6Si2", "ligands": {"SiCl3": "trichlorosilyl"}, "about": "Each species is calculated as one molecule in vacuum, in its lowest form found. Molecules are chosen to fill series, and some have never been made.", "series": ["The ions of disilanes, in the gas", "The ions of M(SiCl3)Cl3, in the gas", "The ions of SiCl3X, in the gas", "The ions of Si(SiCl3)Clₙ, in the gas"], "method": {"structure": "The lowest form found of the neutral, a singlet, from starts that the learned potential OrbMol-v2 proposed. It was relaxed in ωB97X-D3(BJ), in PySCF.", "cross_section": "The binary-encounter-Bethe (BEB) model of Kim and Rudd (Phys. Rev. A 50, 3954), a formula with no fitted constant, on the binding and kinetic energies of Hartree–Fock orbitals from PySCF 2.15.1. Those are in def2-TZVP. The level with the largest share (94%) of the orbital that ωB97X-D3(BJ)'s ion lacks is moved to ωB97M-V's vertical ionisation energy, as is any that lies above that, and the others keep Hartree–Fock's energies, which are often too deep. The rates depend strongly on those levels, so they're rougher than the peak. It's the total over all the ions that a collision gives, but leaves out excitation followed by autoionisation. Orbitals of like energies are listed together. Atoms beyond Ne have that basis uncontracted, and SBKJC core potentials, after Huo and Kim (Chem. Phys. Lett. 319, 576). Ionisation from those cores is left out.", "on_G₀W₀'s_levels": "The same sum, on ωB97X-D3(BJ)'s orbitals in that basis, with their binding energies from PySCF's G₀W₀ (density-fitted, by analytic continuation), and with no level moved. Each estimates a band of the photoelectron spectrum, without spin–orbit coupling, though beyond about 20 eV a real band often breaks up into satellites. Levels that DFT puts deeper than 40 eV only keep DFT's energies, and are marked so. A level's make-up is Löwdin's, in the free atoms' orbitals.", "dipole_and_polarisability": "ωB97M-V without its VV10 term, in PySCF, with all electrons in x2c-TZVPPall and diffuse functions. The polarisability is the electronic part alone, from the dipole in small static fields."}, "checks_against_measurements": ["On 13 measured peak cross sections of main-group molecules (etchants, CO2 and halides of Si, Ga, Ge and Sn), BEB on Hartree–Fock's levels is off by a mean of 1.54 Å² (20.6%), and it misses the limits that were set beforehand (20% in values, 50% in their differences, and 85% of those with the right sign). Its mean signed error is -9.8%, and its largest is 3.71 Å². Its differences between related molecules are 38% off, and 10 of the 11 that are clearly not zero have the right sign. On those 13, BEB on G₀W₀'s levels is off by 22.7%, and misses the limits too. On 7 more (alcohols, oxides of nitrogen and C2H2), which are too few to judge, the two are off by 12.5% and 20.6%, or 16.1% and 19.5% with a rough value for SiMe4.", "The rates, and the cross sections away from the peak, aren't checked.", "On 240 measured photoelectron bands up to 20 eV, of 50 small closed-shell molecules with no metal (matched in order), G₀W₀ is off by a mean of 0.24 eV (1.6%) and at most 1.0 eV, which passes the limit of 3% that was set beforehand. On 58 measured first bands of closed shells, many with heavy atoms, G₀W₀ is off by a mean of 0.15 eV (1.3%) and at most 0.5 eV, which passes the limit of 3% that was set beforehand. Radicals' aren't checked.", "On 16 measured polarisabilities (of hydrides, halides, three metallocenes and OsO4), ωB97M-V is off by a mean of 0.31 Å³ (3.6%), which passes the limit of 6% that was set beforehand, as do its trends. It had no case like this one, so this counts as unchecked."], "vertical_ionisation_energy_eV": {"ωB97M-V": 10.61, "PBE0-D3(BJ)": 10.35, "r²SCAN-D4": 10.12, "B2GP-PLYP-D3(BJ)": 10.58, "CCSD(T)": 10.75}, "Hartree–Fock_orbitals_[binding_eV,kinetic_eV,electrons]": [[11.6, 23.2, 2, "moved to the ionisation energy"], [12.9, 25.0, 4], [13.1, 24.8, 4], [13.5, 23.7, 4], [14.1, 22.6, 10], [15.8, 22.1, 4], [16.1, 17.5, 2], [16.2, 21.0, 4], [18.8, 18.6, 2], [20.6, 14.2, 2], [30.4, 14.9, 8], [31.6, 12.4, 4]], "BEB_cross_section_Å²": {"12 eV": 0.191, "15 eV": 1.78, "20 eV": 7.13, "30 eV": 14.8, "50 eV": 21.0, "70 eV": 22.2, "100 eV": 21.4, "200 eV": 16.6, "500 eV": 9.49, "1000 eV": 5.69}, "its_peak": {"eV": 72, "Å²": 22.2}, "BEB_rate_coefficient_for_Maxwellian_electrons_m³_per_s": {"kT = 2 eV": {"value": 2.6e-16, "with_the_methods'_highest_and_lowest_ionisation_energies": [2.5e-16, 2.9e-16]}, "kT = 3 eV": {"value": 2.9e-15, "with_the_methods'_highest_and_lowest_ionisation_energies": [2.9e-15, 3.1e-15]}, "kT = 5 eV": {"value": 2.4e-14, "with_the_methods'_highest_and_lowest_ionisation_energies": [2.4e-14, 2.5e-14]}, "kT = 10 eV": {"value": 1.4e-13, "with_the_methods'_highest_and_lowest_ionisation_energies": [1.4e-13, 1.4e-13]}}, "on_G₀W₀'s_levels": {"G₀W₀_levels_[binding_eV,kinetic_eV,electrons,make-up]": [[10.9, 23.6, 2, "70% Cl 3p"], [12.1, 25.3, 4, "100% Cl 3p"], [12.3, 25.1, 4, "99% Cl 3p"], [12.7, 23.9, 4, "97% Cl 3p"], [13.2, 22.7, 10, "97% Cl 3p"], [14.8, 22.1, 4, "81% Cl 3p"], [14.9, 17.2, 2, "59% Cl 3p, 37% Si 3p"], [15.2, 20.8, 4, "76% Cl 3p"], [17.5, 18.5, 2, "61% Cl 3p"], [18.8, 14.3, 2, "35% Cl 3p, 33% Si 3s"], [25.7, 15.0, 8, "84% Cl 3s"], [26.7, 12.2, 4, "74% Cl 3s"]], "BEB_cross_section_Å²": {"12 eV": 0.135, "15 eV": 2.73, "20 eV": 9.06, "30 eV": 17.6, "50 eV": 24.1, "70 eV": 25.1, "100 eV": 23.9, "200 eV": 18.3, "500 eV": 10.4, "1000 eV": 6.21}, "its_peak": {"eV": 68, "Å²": 25.1}, "BEB_rate_coefficient_for_Maxwellian_electrons_m³_per_s": {"kT = 2 eV": 3.6e-16, "kT = 3 eV": 3.9e-15, "kT = 5 eV": 3e-14, "kT = 10 eV": 1.7e-13}, "agreement": "Its first level, at 10.93 eV, is 3% above ωB97M-V's vertical ionisation energy. Its peak is 13% above that on Hartree–Fock's levels, and its rate at kT = 3 eV is 34% above theirs."}, "in_ωB97M-V": {"dipole_moment_D": 0.0, "mean_polarisability_Å³": 19.4}, "atoms_in_ωB97X-D3(BJ)_Å": "Si 0.000 0.000 0.000; Cl -0.508 -1.319 -3.243; Si -0.410 -1.865 -1.293; Cl 1.092 -3.202 -1.034; Cl -2.170 -2.697 -0.728; Cl -1.503 1.337 -0.260; Cl 0.099 -0.547 1.950; Cl 1.760 0.833 -0.565", "run_times": ["ωB97X-D3(BJ) relaxations of a neutral species, with its vibrations, and its single points in four functionals and with spin–orbit coupling, and its ions at that structure, its Hartree–Fock orbitals and its dipole in small fields, in PySCF (8 atoms): 940 s on 8 vCPUs (AMD EPYC).", "ωB97X-D3(BJ) single points of a neutral and its cation, with the neutral's Hartree–Fock orbitals and G0W0 levels, in PySCF (8 atoms): 143 s on 8 vCPUs (Intel Xeon)."]}